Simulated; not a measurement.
{"molecule": "NiO", "what": "How nickel monoxide ionises, takes up an electron and breaks into ions, in the gas", "formula": "NiO", "about": "Each species is calculated as one molecule in vacuum, in its lowest form found. Molecules are chosen to fill series, and some have never been made.", "series": ["The ions of MO, in the gas", "Ions by the loss of O from MO, in the gas"], "method": {"program": "PySCF 2.15.1, with density fitting. Our own code converges most of its orbitals, by direct minimisation, moves the atoms, and does some of its sums in a faster order.", "structures": "Relaxed in ωB97X-D3(BJ) and def2-TZVP (def2-SVP on C and H past 12 atoms), with core potentials beyond Kr, and with diffuse s and p functions for an anion. Differences of its forces gave the harmonic vibrations. Hirshfeld's charges and spins rest on spherical, spin-restricted Hartree–Fock atoms in their ground configurations, with fractional fillings.", "search": "A neutral's shapes, conformers and spins were searched with the learned potential OrbMol-v2, and then with DFT. Each ion was relaxed in its likely spins, first in def2-SVP, from the neutral's structure, from forms that the potential proposed and, with up to 8 atoms, from stretched and bent ones. It's the lowest form that any start reached, even if its bonds changed. Other isomers weren't searched for, and may lie lower.", "energies": "Differences of single points on those structures, with all electrons and scalar relativity (X2C), in x2c-TZVPPall with diffuse s, p and d functions (on H, x2c-TZVPall with a diffuse s). Each electronic state is the lowest found in ωB97X-D3(BJ), and the other methods start from it. Open shells are unrestricted, and so is a singlet where that was found to lower it. The main method is ωB97M-V, whose VV10 term is added after convergence, and B2GP-PLYP is a double hybrid. Each species has the spin that is lowest in ωB97M-V, unless all three other functionals put another lower. PBE0, and r²SCAN more so, tend to spread a hole or an extra electron too widely, which makes such ions too stable. An anion counts only if it holds its electron, in ωB97M-V and at its own structure, since the energy of one that doesn't depends on the basis.", "CCSD(T)": "On BHandHLYP's determinant of the same state, in x2c-QZVPPall with diffuse s to f functions (on H, x2c-TZVPPall with diffuse s and p). The empty orbitals are cut to the natural ones with fillings over about 10⁻⁴, and MP2 adds the rest. The valence is correlated, with the outer core of groups 1 to 12 and the filled d shell of groups 13 and 14. It isn't extrapolated to a complete basis.", "shared_terms": "Every method's value includes the same spin–orbit shift, from two-component X2C with Boettger's screening, in a split-valence basis, with 30% exact and 70% non-collinear Slater exchange, whose spin part is scaled where a transition metal's spin would otherwise change. In tests that scaling itself lowered a state by up to 0.14 eV (2% of an ionisation energy), and which states had it isn't recorded. The shift can also miss much of a degenerate level's lowering, which matters most in small radicals of heavy metals. Adiabatic values and thresholds are for 0 K, with the same unscaled zero-point energies. Vertical ones have none. An affinity is positive where the anion lies below the neutral."}, "checks_against_measurements": ["On 24 measured vertical ionisation energies of transition metals' compounds (d⁰ and d¹⁰ halides and oxides, metallocenes and two carbonyls), ωB97M-V is off by a mean of 0.22 eV (2.3%), which passes the limit of 5% that was set beforehand, as do its trends. It had no case like this one, so this counts as unchecked.", "On 23 measured adiabatic ionisation energies of transition metals' compounds (small oxides, carbonyls, Cp compounds and three monofluorides), ωB97M-V is off by a mean of 0.22 eV (2.9%), which passes the limit of 5% that was set beforehand, as do its trends. Its mean signed error is -1.8%, and its largest is 0.68 eV. Its differences between related molecules are 16% off, and 37 of the 38 that are clearly not zero have the right sign. The other methods' mean errors are PBE0-D3(BJ) 2.4% on 23, r²SCAN-D4 2.7% on 23, B2GP-PLYP-D3(BJ) 7.1% on 23, CCSD(T) 1.7% on 14.", "On 36 measured adiabatic electron affinities of transition metals' compounds (mostly oxides and carbonyls, with only two halides), ωB97M-V is off by a mean of 0.20 eV (9.8%), which passes the limit of 12% that was set beforehand, as do its trends. Its mean signed error is -5.6%, and its largest is 0.82 eV. Its differences between related molecules are 32% off, and 71 of the 72 that are clearly not zero have the right sign. The other methods' mean errors are PBE0-D3(BJ) 9.5% on 36, r²SCAN-D4 10.7% on 36, B2GP-PLYP-D3(BJ) 18.5% on 36, CCSD(T) 4.9% on 30.", "On 14 measured vertical detachment energies (two thirds of them of metal halides' closed-shell anions), ωB97M-V is off by a mean of 0.13 eV (2.7%), but that is too few to judge. It gave no value for 1 more. Its mean signed error is -2.0%, and its largest is 0.22 eV. Its differences between related molecules are 17% off, and 5 of the 5 that are clearly not zero have the right sign. The other methods' mean errors are PBE0-D3(BJ) 11.1% on 14, r²SCAN-D4 15.0% on 14, B2GP-PLYP-D3(BJ) 5.4% on 14, CCSD(T) 1.2% on 14.", "On 16 measured thresholds of dissociative ionisation (of halomethanes, three hydrides and three carbonyls), ωB97M-V is off by a mean of 0.25 eV (2.1%), which passes the limit of 3% that was set beforehand, as do its trends. It had no case like this one, so this counts as unchecked.", "Vertical affinities and the other thresholds have no check of their own."], "check_of_the_search": "120 of these molecules, of up to 25 atoms, were drawn at random and calculated again from other starts, with twice the search. Of 63 main-group ones, 59 kept their ionisation energies and adiabatic affinity within 0.05 eV (about 0.5% of an ionisation energy), and in 1 a value changed by over 0.2 eV or only one search found the ion. Of 57 with a transition metal, 54 kept their ionisation energies and adiabatic affinity within 0.05 eV (about 0.5% of an ionisation energy), and in none a value changed by over 0.2 eV or only one search found the ion.", "check_in_a_second_code": "Psi4 1.11 repeated ωB97M-V's single points for 56 small molecules drawn at random, from its own first guess and with no search for the electronic state. Of 99 adiabatic ionisation energies and affinities, 88 agree within 0.02 eV (about 0.2% of an ionisation energy, or 1% of an affinity), and 9 differ by over 0.1 eV. In 8 of those Psi4's total energies are the higher, as they would be if it stopped in a higher state. The median difference is 0.3 meV. ", "doubts": ["Some of these results are doubtful; see the notes after them."], "ionisation": {"vertical_ionisation_energy": {"eV": {"ωB97M-V": 9.09, "PBE0-D3(BJ)": 9.09, "r²SCAN-D4": 9.27, "B2GP-PLYP-D3(BJ)": 8.37, "CCSD(T)": 9.19}, "agreement": "They agree on its sign, and span 0.90 eV (10% of ωB97M-V's).", "of_which_eV": {"spin–orbit": 0.0}}, "adiabatic_ionisation_energy": {"eV": {"ωB97M-V": 9.08, "PBE0-D3(BJ)": 9.08, "r²SCAN-D4": 9.28, "B2GP-PLYP-D3(BJ)": 8.37, "CCSD(T)": 9.19}, "agreement": "They agree on its sign, and span 0.91 eV (10% of ωB97M-V's).", "of_which_eV": {"zero-point": -0.02, "spin–orbit": 0.0}}, "the_ion's_relaxation_from_the_neutral's_structure_in_ωB97M-V_eV": 0.0, "the_orbital_that_is_emptied_in_ωB97M-V": {"percent_on": {"Ni 3d": 57, "Ni 4s": 30, "O 2p": 11}, "rms_radius_Å": 1.1, "without_that_electron_it_is_a": "quartet"}}, "attachment": {"vertical_electron_affinity": {"eV": {"ωB97M-V": 1.35, "PBE0-D3(BJ)": 1.44, "r²SCAN-D4": 1.45, "B2GP-PLYP-D3(BJ)": 1.97, "CCSD(T)": 1.41}, "agreement": "They agree on its sign, and span 0.62 eV (46% of ωB97M-V's).", "of_which_eV": {"spin–orbit": 0.0}}, "adiabatic_electron_affinity": {"eV": {"ωB97M-V": 1.38, "PBE0-D3(BJ)": 1.46, "r²SCAN-D4": 1.48, "B2GP-PLYP-D3(BJ)": 1.97, "CCSD(T)": 1.42}, "agreement": "They agree on its sign, and span 0.59 eV (43% of ωB97M-V's).", "of_which_eV": {"zero-point": 0.0, "spin–orbit": 0.0}}, "anion's_vertical_detachment_energy": {"eV": {"ωB97M-V": 1.43, "PBE0-D3(BJ)": 1.52, "r²SCAN-D4": 1.53, "B2GP-PLYP-D3(BJ)": 1.38, "CCSD(T)": 1.46}, "agreement": "They agree on its sign, and span 0.15 eV (10% of ωB97M-V's).", "of_which_eV": {"spin–orbit": 0.0}}, "the_ion's_relaxation_from_the_neutral's_structure_in_ωB97M-V_eV": -0.02, "the_extra_electron's_orbital_in_the_relaxed_anion_in_ωB97M-V": {"percent_on": {"Ni 4s": 59, "O 2p": 9, "Ni 3d": 4, "beyond the free atoms' filled and partly filled shells": 25}, "rms_radius_Å": 2.0, "without_that_electron_it_is_a": "triplet"}}, "breaking": {"a_threshold_is": "The least energy that an electron has to bring, for two parts at rest in their lowest forms. An ion can appear later than that, since no barrier or rate of breaking is calculated, and attachment happens only at the molecule's resonances, which aren't calculated either. A negative threshold means that the step gives out energy. To break a bond into neutrals or an ion pair, an electron usually has to excite the molecule first, which can take several eV more than the energy given. Only the breaks that are listed were calculated, and another, such as one within a ligand or the loss of H2 or HX, may need less.", "breaks": [{"parts": [{"species": "Ni", "name": "nickel atom", "spins": {"Ni": "triplet", "Ni⁺": "doublet", "Ni⁻": "doublet"}, "in_ωB97M-V_eV": {"adiabatic ionisation energy": 7.5, "adiabatic electron affinity": 1.06}}, {"species": "O", "name": "oxygen atom", "spins": {"O": "triplet", "O⁺": "quartet", "O⁻": "doublet"}, "in_ωB97M-V_eV": {"adiabatic ionisation energy": 13.79, "adiabatic electron affinity": 1.47}}], "thresholds": [{"bond dissociation energy at 0 K": "NiO → Ni + O", "eV": {"ωB97M-V": 3.64, "PBE0-D3(BJ)": 3.58, "r²SCAN-D4": 4.29, "B2GP-PLYP-D3(BJ)": 2.67, "CCSD(T)": 4.07}, "agreement": "They agree on its sign, and span 1.62 eV (45% of ωB97M-V's).", "of_which_eV": {"zero-point": -0.06, "spin–orbit": -0.02}}, {"dissociative ionisation": "e⁻ + NiO → Ni⁺ + O + 2 e⁻", "eV": {"ωB97M-V": 11.15, "PBE0-D3(BJ)": 11.41, "r²SCAN-D4": 12.57, "B2GP-PLYP-D3(BJ)": 10.32, "CCSD(T)": 11.67}, "agreement": "They agree on its sign, and span 2.25 eV (20% of ωB97M-V's).", "of_which_eV": {"zero-point": -0.06, "spin–orbit": -0.04}, "dissociation_energy_of_NiO⁺_into_these_in_ωB97M-V_eV": 2.07}, {"dissociative ionisation": "e⁻ + NiO → Ni + O⁺ + 2 e⁻", "eV": {"ωB97M-V": 17.43, "PBE0-D3(BJ)": 17.41, "r²SCAN-D4": 17.98, "B2GP-PLYP-D3(BJ)": 16.32, "CCSD(T)": 17.58}, "agreement": "They agree on its sign, and span 1.66 eV (10% of ωB97M-V's).", "of_which_eV": {"zero-point": -0.06, "spin–orbit": -0.02}, "dissociation_energy_of_NiO⁺_into_these_in_ωB97M-V_eV": 8.35}, {"dissociative attachment": "e⁻ + NiO → Ni⁻ + O", "eV": {"ωB97M-V": 2.58, "PBE0-D3(BJ)": 2.57, "r²SCAN-D4": 3.31, "B2GP-PLYP-D3(BJ)": 1.67, "CCSD(T)": 2.9}, "agreement": "They agree on its sign, and span 1.64 eV (64% of ωB97M-V's).", "of_which_eV": {"zero-point": -0.06, "spin–orbit": -0.03}, "dissociation_energy_of_NiO⁻_into_these_in_ωB97M-V_eV": 3.96}, {"dissociative attachment": "e⁻ + NiO → Ni + O⁻", "eV": {"ωB97M-V": 2.17, "PBE0-D3(BJ)": 2.21, "r²SCAN-D4": 2.8, "B2GP-PLYP-D3(BJ)": 1.29, "CCSD(T)": 2.68}, "agreement": "They agree on its sign, and span 1.51 eV (70% of ωB97M-V's).", "of_which_eV": {"zero-point": -0.06, "spin–orbit": -0.02}, "dissociation_energy_of_NiO⁻_into_these_in_ωB97M-V_eV": 3.55}, {"ion pair": "e⁻ + NiO → Ni⁺ + O⁻ + e⁻", "eV": {"ωB97M-V": 9.68, "PBE0-D3(BJ)": 10.04, "r²SCAN-D4": 11.08, "B2GP-PLYP-D3(BJ)": 8.94, "CCSD(T)": 10.27}, "agreement": "They agree on its sign, and span 2.14 eV (22% of ωB97M-V's).", "of_which_eV": {"zero-point": -0.06, "spin–orbit": -0.04}}]}], "notes": ["In ωB97M-V the lowest dissociative ionisation here is e⁻ + NiO → Ni⁺ + O + 2 e⁻, at 11.15 eV. It's the lowest in the other methods too.", "In ωB97M-V the lowest dissociative attachment here is e⁻ + NiO → Ni + O⁻, at 2.17 eV. It's the lowest in the other methods too."]}, "structures": [{"species": "NiO", "spin": "triplet", "⟨S²⟩_in_ωB97M-V": 2.04, "spins_relaxed": ["singlet", "triplet", "quintet"], "electronic_energies_of_other_low_spins_over_this_one_eV": {"singlet": {"ωB97M-V": 0.43, "PBE0-D3(BJ)": 0.44, "r²SCAN-D4": 0.51, "B2GP-PLYP-D3(BJ)": 0.8, "note": "This is a mixture of spins (⟨S²⟩ is 1.02 in ωB97M-V), so the pure singlet's gap may differ much. It's probably about twice as large."}}, "starts_relaxed": {"by the learned potential": 26, "by DFT": 9}, "in_ωB97X-D3(BJ)": {"parts": [{"part": "Ni", "count": 1, "Hirshfeld_charge_e": 0.34, "Hirshfeld_spin": 1.14}, {"part": "O", "count": 1, "distances_Å": {"Ni–O": 1.613}, "Hirshfeld_charge_e": -0.34, "Hirshfeld_spin": 0.86}], "zero_point_energy_eV": 0.056, "harmonic_wavenumbers_cm⁻¹": "906", "atoms_Å": "Ni 0.000 0.000 0.000; O -0.628 -1.446 -0.343"}}, {"species": "NiO⁺", "spin": "quartet", "⟨S²⟩_in_ωB97M-V": 3.77, "spins_relaxed": ["doublet", "quartet"], "electronic_energies_of_other_low_spins_over_this_one_eV": {"doublet": {"ωB97M-V": 0.42, "PBE0-D3(BJ)": 0.41, "r²SCAN-D4": 0.42, "B2GP-PLYP-D3(BJ)": 0.46, "note": "This is a mixture of spins (⟨S²⟩ is 1.77 in ωB97M-V), so the pure doublet's gap may differ much."}}, "starts_relaxed": {"by DFT": 8}, "in_ωB97X-D3(BJ)": {"parts": [{"part": "Ni", "count": 1, "Hirshfeld_charge_e": 0.96, "Hirshfeld_spin": 1.54}, {"part": "O", "count": 1, "distances_Å": {"Ni–O": 1.639}, "Hirshfeld_charge_e": 0.04, "Hirshfeld_spin": 1.46}], "zero_point_energy_eV": 0.041, "harmonic_wavenumbers_cm⁻¹": "660", "atoms_Å": "Ni 0.000 0.000 0.000; O -0.642 -1.467 -0.346"}}, {"species": "NiO⁻", "spin": "quartet", "⟨S²⟩_in_ωB97M-V": 3.78, "spins_relaxed": ["doublet", "quartet"], "electronic_energies_of_other_low_spins_over_this_one_eV": {"doublet": {"ωB97M-V": 0.08, "PBE0-D3(BJ)": 0.19, "r²SCAN-D4": 0.13, "B2GP-PLYP-D3(BJ)": 0.35, "note": "This is a mixture of spins (⟨S²⟩ is 1.31 in ωB97M-V), so the pure doublet's gap may differ much."}}, "starts_relaxed": {"by DFT": 8}, "in_ωB97X-D3(BJ)": {"parts": [{"part": "Ni", "count": 1, "Hirshfeld_charge_e": -0.44, "Hirshfeld_spin": 2.29}, {"part": "O", "count": 1, "distances_Å": {"Ni–O": 1.657}, "Hirshfeld_charge_e": -0.56, "Hirshfeld_spin": 0.71}], "zero_point_energy_eV": 0.052, "harmonic_wavenumbers_cm⁻¹": "842", "atoms_Å": "Ni 0.000 0.000 0.000; O -0.665 -1.478 -0.346"}}], "notes_on_the_results": {"doubts": ["ωB97M-V is 0.59 eV from CCSD(T) for e⁻ + NiO → Ni⁺ + O⁻ + e⁻ (and over 0.35 eV for 3 more thresholds), so the main value is unsure.", "CCSD(T) is unsure, since its triples move it by 0.95 eV for e⁻ + NiO → Ni⁺ + O + 2 e⁻ (and over 0.6 eV for 3 more thresholds).", "The double hybrid lies 1.09 eV outside the other functionals' range for e⁻ + NiO → Ni + O⁺ + 2 e⁻ (and over 0.6 eV for the adiabatic ionisation energy, the vertical ionisation energy and 5 more thresholds). Either side may be wrong, as where one determinant describes a species badly.", "In the reference determinant of B2GP-PLYP-D3(BJ), NiO is a mixture of spins (⟨S²⟩ is 2.47, against 2.00 for a pure triplet), which makes B2GP-PLYP-D3(BJ) less sure.", "The doublet of NiO⁻ lies too close to its quartet to be sure of its spin.", "In r²SCAN-D4, Ni slid away from the electronic state that it started in.", "In B2GP-PLYP-D3(BJ) the adiabatic affinity is above the vertical detachment energy, by up to 0.58 eV in electronic energy, which a method's own lowest structures and states couldn't give. These are single points on ωB97X-D3(BJ)'s, so at least one of the two values is poor there."]}, "run_times": ["search over shapes, conformers and spins, with the learned potential OrbMol-v2 (2 atoms): 14 s on 4 vCPUs (AMD EPYC).", "ωB97X-D3(BJ) relaxations of a neutral species, with its vibrations, and its single points in four functionals and with spin–orbit coupling, and its ions at that structure, its Hartree–Fock orbitals and its dipole in small fields, in PySCF, 3 runs (1 to 2 atoms): 36 to 237 s each on 4 vCPUs (AMD EPYC).", "CCSD(T) in a quadruple-zeta basis, in PySCF, 3 runs (2 atoms): 81 to 173 s each on 8 vCPUs (AMD EPYC).", "ωB97X-D3(BJ) relaxations of a cation, with its vibrations, and its single points in four functionals and with spin–orbit coupling, in PySCF, 3 runs (1 to 2 atoms): 7 to 136 s each on 4 vCPUs (AMD EPYC, Intel Xeon).", "ωB97X-D3(BJ) relaxations of an anion, with its vibrations, and its single points in four functionals and with spin–orbit coupling, in PySCF, 3 runs (1 to 2 atoms): 10 to 183 s each on 4 vCPUs (AMD EPYC).", "CCSD(T) in a quadruple-zeta basis, in PySCF, 6 runs (1 atoms): 5 to 70 s each on 4 vCPUs (AMD EPYC)."]}